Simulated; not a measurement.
{"formula": "AgGaSiS4", "space_group": "I-4", "property": "point defect", "of": {"defect": "Sn on Ga's site"}, "method": {"name": "DD-RSH-CAM supercell at one k-point, with the atoms held where r²SCAN left them after a search in PBEsol, and corrected for its size", "program": "VASP 6.6.1, with our DFT code for the band gap and the permittivities, and pydefect 0.10.1 for the correction", "known_error": "Seventeen donors' levels were 0.19 eV from measured ones on average, but the six deeper than 0.1 eV were 0.4 off and the worst 1.7."}, "notes": ["Charges from +1 to −1 were calculated, in a supercell of 56 atoms whose images lie 11.5 Å apart. There, at one mean-value k-point, away from Γ, VASP relaxed eight defect structures with PBEsol, and then, with r²SCAN, the best at each charge that the defect held. A relaxation stops, often at its first step in the second functional, once it is predicted to gain under 4 meV more in the first or 8 meV in the second, and that gain is counted. One that runs out of steps may have up to 50 meV left. The size correction (after Kumagai and Oba) uses a static permittivity of 8.1 to 8.2 by axis.", "Only the nearest neighbours are listed, so longer bonds may be left out.", "The remaining notes are on the crystal's structure and ground state.", "r²SCAN puts Cu's and Ag's filled d levels too high, so such a compound's gap is typically 0.6 to 1.1 eV too narrow, and can close."], "caution": "Some of these results are doubtful; see the notes after them.", "structure": {"cell": {"a": 5.735, "c": 9.425}, "sites": [["Ag", "2a", 0, 0, 0], ["Ga", "2b", 0, 0, 0.5], ["Si", "2c", 0, 0.5, 0.25], ["S", "8g", 0.2093, 0.253, 0.3617]], "relaxed_in": "r²SCAN", "starting_structure": "a calculated one from the Alexandria database"}, "values": {"host_band_gap_eV": 4.28, "stable_charges": [1, 0, -1], "transition_levels": [{"charges": "+1/0", "above_valence_band_eV": 2.68, "below_conduction_band_eV": 1.6}, {"charges": "0/-1", "above_valence_band_eV": 2.69, "below_conduction_band_eV": 1.58}]}, "ground_state": {"method": "r²SCAN", "program": "our DFT code", "energy_above_hull_meV_per_atom": 0, "magnetic_order": "none"}, "notes_on_the_results": {"notes": ["VASP then ran DD-RSH-CAM on three of the defect's structures and on the perfect cell, with the atoms held. Those are the states that were stable in r²SCAN or might become so, and the hybrid hasn't tested any other charge. The valence-band top is the perfect cell's highest level, moved by r²SCAN's step from its k-point to the true top, and the gap of 4.3 eV is DD-RSH-CAM's by our DFT code. DD-RSH-CAM's share of exact exchange falls from 100% at short range to 18% at long range, which is the inverse of the crystal's electronic permittivity, and is half way between at 0.4 Å.", "As the Fermi level rises through the gap, the defect's charge goes from +1 to 0, then −1. (+1/0) lies 2.68 eV above the valence-band top and 1.60 eV below the conduction-band bottom. (0/−1) lies 2.69 eV above the valence-band top and 1.58 eV below the conduction-band bottom.", "Counting from the valence-band top, the study from r²SCAN's energies, in HSE06's gap of 3.6 eV, has (+1/0) at 2.07 eV; (0/−1) at 2.22 eV. That puts (+1/0) 1.48 eV and (0/−1) 1.33 eV below HSE06's conduction-band bottom.", "At a charge of +1, it has 4 S at 2.42 Å, where Ga had 4 S at 2.29 Å. At a charge of 0, with one unpaired electron and 89% of the atoms' spin on one Sn and four S, it has 4 S at 2.58 Å, where Ga had 4 S at 2.29 Å. At a charge of −1, it has 4 S at 2.65 to 2.75 Å, where Ga had 4 S at 2.29 Å, and lies 0.6 Å off the site, and one S atom has moved 0.8 Å away from the defect's site.", "The charge 0 is stable by only 0.01 eV, which is within this method's error, so it may not be stable at all."]}, "run_times": {"this_property": ["Our DFT code, r²SCAN DFPT permittivity and Born charges with their ground state (7 atoms, 4×4×4 k-mesh, further k-points of its own for the field's response): 19 s on 4 vCPUs (AMD EPYC).", "Our DFT code, RPA@r²SCAN dielectric matrix at one q-point with its ground state (7 atoms, 4 k-points, 647 empty bands, 150 eV screening cutoff): 13 s on 16 vCPUs (AMD EPYC).", "Our DFT code, DD-RSH-CAM single point (7 atoms, 4×4×4 k-mesh): 15 s on 16 vCPUs (AMD EPYC).", "Our DFT code, DD-RSH-CAM's screened stand-in single point with band energies (7 atoms, 4×4×4 k-mesh, bands at 3 k-points): 40 s on 16 vCPUs (Intel Xeon).", "Our DFT code, r²SCAN single point (7 atoms, 4×4×4 k-mesh): 6 s on 4 vCPUs (AMD EPYC).", "Our DFT code, HSE06 single point with band energies (7 atoms, 4×4×4 k-mesh, bands at 3 k-points): 27 s on 16 vCPUs (AMD EPYC).", "Our DFT code, r²SCAN single point with band energies (7 atoms, 5×5×5 k-mesh, bands at 4 k-points): 7 s on 4 vCPUs (AMD EPYC).", "Our DFT code, r²SCAN DFPT Γ-point phonons, permittivity and Born charges with their ground state (7 atoms, 4×4×4 k-mesh, further k-points of its own for the field's response): 15 s on 16 vCPUs (AMD EPYC).", "pydefect, finite-size charge corrections, 9 runs: 2 s each on 4 vCPUs (Intel Xeon), summing to 18 s.", "Its runs, timed or not, include those on the perfect crystal, and the semilocal search for the defect's structures."]}}